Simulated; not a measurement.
{"formula": "Ti6CoN", "space_group": "P-1", "property": "altermagnetism and spin splitting", "method": {"name": "r²SCAN", "program": "dft", "known_error": "Its classing of a given order agreed with a second analysis for all 137 antiferromagnets in our tests, so it is as sure as the calculated order and structure."}, "notes": ["In the calculated order, spins are opposed in all of the Co–Co pairs at 4.64 Å and in none at 5.19 Å. The real crystal's pattern can be another.", "The remaining notes are on the crystal's structure and ground state.", "r²SCAN can give a metal moments that are too large, or that the real one lacks, and can choose the wrong order."], "caution": "The crystal's structure or ground state is in some doubt; see the notes after the results.", "structure": {"cell": {"a": 4.636, "b": 5.186, "c": 5.309, "alpha": 97.49, "beta": 112.77, "gamma": 91.12}, "sites": [["Ti", "2i", 0.1066, 0.632, 0.2395], ["Ti", "2i", 0.2578, 0.174, 0.5212], ["Ti", "2i", 0.4376, 0.7142, 0.8411], ["Co", "1a", 0, 0, 0], ["N", "1h", 0.5, 0.5, 0.5]], "relaxed_in": "r²SCAN", "starting_structure": "a calculated one from the Alexandria database"}, "values": {"is_altermagnet": false, "largest_spin_moment_within_a_sphere_μB": 1.21}, "ground_state": {"method": "r²SCAN", "program": "dft", "energy_above_hull_meV_per_atom": 87, "magnetic_order": "antiferromagnetic", "kind_of_order_is_decided_in_this_method": false}, "notes_on_the_results": {"notes": ["It isn't an altermagnet, since a translation takes one spin's atoms to the other's, which makes the two spins' bands the same at every k-point. None of the orders that were searched is one.", "The remaining notes are on the crystal's structure and ground state.", "The magnetic order is undecided, since the lowest states are too close to rank with confidence."]}}